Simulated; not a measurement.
{"formula": "TiTaBi", "space_group": "P4/nmm", "property": "Bader charges", "method": {"name": "r²SCAN+rVV10, with Bader's analysis of the density", "program": "our DFT code", "known_error": "In our tests on over 100 crystals, our DFT code's and VASP's mean charges of an element differed by 0.01 e in the median, and by about 0.3 e at most, in perchlorates, where our DFT code's match a calculation with all the electrons."}, "notes": ["A Bader charge is not an oxidation state: in a salt it's usually smaller, and in an alloy it also counts how the atoms share the space.", "Our own script averages the atoms' charges, and gives any maximum of the density on a bond between two like atoms of a non-metal or metalloid to those atoms.", "Electrons between the atoms, as in an electride, count as an atom's unless the density has a maximum there.", "The values leave out spin–orbit coupling."], "caution": "The crystal's structure or ground state is in some doubt; see the notes after the results.", "values": {"mean_charges_e": {"Ti": 0.96, "Ta": -0.37, "Bi": -0.59}, "mean_basin_volumes_Å3": {"Ti": 12.3, "Ta": 20.4, "Bi": 33.2}}, "structure": {"origin_choice": 2, "cell": {"a": 3.394, "c": 11.442}, "sites": [["Ti", "2c", 0.25, 0.25, 0.1976], ["Ta", "2c", 0.25, 0.25, 0.9326], ["Bi", "2c", 0.25, 0.25, 0.6453]], "relaxed_in": "r²SCAN+rVV10", "starting_structure": "a calculated one from the Alexandria database"}, "ground_state": {"method": "r²SCAN+rVV10", "program": "our DFT code", "energy_above_hull_meV_per_atom": 51, "magnetic_order": "none"}, "notes_on_the_results": {"notes": ["The remaining notes are on the crystal's structure and ground state.", "The crystal's relaxation moved far from the starting structure.", "The crystal's relaxation began in space group P2_1/m with 6 atoms in the primitive cell, and ended within 0.03 Å of the higher symmetry of space group P4/nmm."]}, "run_times": {"this_property": ["Our DFT code, r²SCAN+rVV10 single point with Bader charges (6 atoms, 600 k-points): 14 s on 16 vCPUs (AMD EPYC)."]}}